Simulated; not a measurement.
{"property": "adsorption energy beyond DFT", "adsorbate": "AlMe3", "adsorbate_name": "trimethylaluminium", "adsorbate_formula": "C3H9Al", "surface": "W(110), with half a layer of O in threefold hollows (2×1)", "series": ["Adsorption of the methylaluminium chlorides on W(110), with half a layer of O in threefold hollows (2×1), changing the number of Cl", "Adsorption of compounds of Al on W(110), with half a layer of O in threefold hollows (2×1), changing the ligands", "Adsorption of the compounds MMe3 on W(110), with half a layer of O in threefold hollows (2×1), changing the central atom M", "Adsorption of AlMe3 on metals with adsorbed O, changing the metal, with its usual cover of O"], "definition": "The energy of the slab with one adsorbate, less those of the relaxed clean slab and the free adsorbate, so that a negative one means binding. It has no zero-point, thermal or spin–orbit term.", "slab": "The slab was cut from the bulk crystal, with 4 atomic layers. The lowest 2 are held at the bulk's places. Its cell has 64 W and 8 O, and one adsorbate on one side, which is 0.88 per nm².", "structures": "A value beyond DFT is from single points on r²SCAN+rVV10's lattice and structures, and not at its own minimum. The structure with the adsorbate is the lowest found in which it stays whole, from poses that learned potentials proposed. 1 of its C is bonded to 1 W of the surface; its Al is bonded to 1 O of the surface; 1 of its H is bonded to 1 W of the surface.", "methods": {"RPA": "Exact exchange and the RPA's correlation on PBEsol's orbitals, with PAW, cutoffs of 570 eV for the orbitals and 200 eV for the response, and the DFT code's own corrections for that cutoff and for the mesh. It takes the whole slab, without spin, in a cell 24 Å high, with a shifted 2×2 mesh, and the free adsorbate in a box. The slab has Fermi–Dirac smearing of 0.1 eV.", "the functionals": "Plane-wave PAW DFT, with a dipole correction and Gaussian smearing of 0.2 eV, extrapolated to none. r²SCAN+rVV10 relaxed the slabs at a cutoff of 570 eV with a Γ-centred 3×3 mesh. rev-vdW-DF2 and vdW-DF2 each relaxed the lowest structure and its references again, with no search of its own (so a looser form may be lower in it) and with the slab scaled to its own lattice, at 510 eV (570 for vdW-DF2). The free adsorbate is in a box, at Γ with 0.01 eV of smearing, relaxed from a conformer that the learned potential OrbMol chose. The DFT code's cutoffs are the middle of a smooth edge, and its single points have its search for lower electronic states. The slab's runs have no spin."}, "known_errors": {"beyond DFT": "This sort of face and adsorbate is unchecked against measurements. Against 16 measured energies of NH₃ and small organic molecules on Cu, Ag, Au and Pt, RPA erred by 0.12 eV (18%) on average, and missed our marks for changes between like cases; r²SCAN+rVV10 erred by 0.22 eV (31%) in the same cases. In tests of convergence alone, a finer mesh or a higher response cutoff moved the RPA by 0.01 eV (1%) on average.", "the functionals": "This sort of face wasn't checked against measurements. On others r²SCAN+rVV10 mostly bound small adsorbates too strongly, with mean errors of 23% for atoms, radicals and CO on bare metals, 31% for other molecules there and 41% on bare conducting compounds. Against the RPA on its own structures, on Cu, Ru, Mo and TiN, r²SCAN+rVV10 bound molecules more strongly by 0.42 eV on average (44%, in 38 cases), and atoms and radicals by 0.45 eV (12%, in 17). rev-vdW-DF2 did so by 21% and 13%. In 70 random cases, two searches that were at least as thorough as this one differed by over 0.05 eV in five (by up to 1.2 eV, or about 50%), and in a sixth only one of them found a minimum with the molecule whole. So a lower structure is missed in a few per cent or more. In 25 cases, 1.3 to 2 times the area moved the energy by 0.02 eV on average (1%), and 0.19 at most. On ten metallic faces two more held layers moved CO's and O's energies by 0.06 eV on average (2%), and by 0.13 at most."}, "notes": ["The energies count from a single molecule, but its vapour can be largely dimers or larger clusters, from which it would bind less strongly.", "In r²SCAN+rVV10 the search also met a lower product of a reaction, so the whole adsorbate is at best metastable."], "adsorption_energy_eV": {"RPA": -1.07, "r²SCAN+rVV10": -1.35}, "agreement": "All the methods agree on the sign.", "structure": {"about": "In Å, from the slab's nearest atom, with z along the outward normal.", "cell_ang": [[10.951, 0.0, 0.0], [-3.65, 10.325, 0.0], [0.0, 0.0, 29.0]], "adsorbate": ["Al -0.87 0.29 1.61", "C -1.65 -1.40 2.22", "H -2.52 -1.78 1.66", "H -1.98 -1.28 3.25", "H -0.90 -2.20 2.21", "C 0.34 1.31 2.74", "H 1.26 0.73 2.92", "H -0.08 1.52 3.73", "H 0.64 2.26 2.30", "C -2.71 1.43 1.20", "H -3.22 2.37 0.87", "H -3.50 0.78 1.58", "H -2.18 1.90 2.05"], "nearest_atoms_of_the_slab": ["O 0.00 0.00 0.00", "W -2.36 1.68 -1.05", "O -0.74 2.69 -0.04", "O -5.48 -0.03 -0.10", "O -4.57 -2.60 -0.11", "W -4.99 1.62 -1.26", "O 0.89 -2.58 -0.09", "W -3.25 4.34 -1.32", "W -1.47 -0.86 -1.35", "O -1.81 5.17 -0.12", "O -6.38 2.56 -0.11", "W -4.08 -0.96 -1.26", "W -3.14 -3.53 -1.25", "W 0.50 1.67 -1.27", "W -0.52 -3.42 -1.29", "W 1.40 -0.93 -1.23", "W -5.87 4.22 -1.25"]}, "run_times": ["the RPA on PBEsol's orbitals, in the DFT code (85 atoms): 300 s on one H100.", "the RPA on PBEsol's orbitals, in the DFT code (72 atoms): 241 s on one H200.", "the RPA on PBEsol's orbitals, for the free adsorbate, in the DFT code (13 atoms): 27 s on one H100."]}